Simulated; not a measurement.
{"formula": "Ca2CuO2Cl2", "space_group": "I4/mmm", "property": "effective masses", "method": {"name": "r²SCAN without spin–orbit coupling or phonons, as the bare bands' conductivity masses, averaged over each edge's carriers at 300 K", "program": "The DFT code and BoltzTraP2 26.3.1", "known_error": "We have no test on magnets, whose masses depend strongly on the functional."}, "notes": ["A carrier's mass is the harmonic mean over directions.", "The distance to the next band is the least at one k-point, among the states within 0.1 eV of the edge.", "The moments are held in their order, which a real crystal may have lost at 300 K. Another order, even of nearly the same energy, can halve or double a heavy mass.", "Values are capped at 50 mₑ. A heavier mass is only rough, and the interpolation's noise can make it far too light.", "The remaining notes are on the crystal's structure and ground state.", "r²SCAN can choose the wrong magnetic order, or give one to a crystal that really has none."], "caution": "Some of these results are doubtful; see the notes after them.", "structure": {"cell": {"a": 3.843, "c": 15.279}, "sites": [["Ca", "4e", 0, 0, 0.3978], ["Cu", "2a", 0, 0, 0], ["O", "4c", 0, 0.5, 0], ["Cl", "4e", 0, 0, 0.1804]], "relaxed_in": "r²SCAN", "starting_structure": "a measured one from the Crystallography Open Database"}, "values": {"electron_mass_mₑ": 1.3, "electron_masses_by_direction_mₑ": {"in the ab plane": 0.85, "along c": "over 50"}, "electron_density_of_states_mass_mₑ": 2.8, "effective_density_of_conduction_states_at_300_K_per_cm3": 1.2e+20, "distance_to_the_next_conduction_band_of_its_spin_eV": 3.33, "hole_mass_mₑ": 0.58, "hole_masses_by_direction_mₑ": {"in the ab plane": 0.38, "along c": "over 50"}, "hole_density_of_states_mass_mₑ": 2.5, "effective_density_of_valence_states_at_300_K_per_cm3": 1e+20, "distance_to_the_next_valence_band_of_its_spin_eV": 0.82}, "ground_state": {"method": "r²SCAN", "program": "dft", "energy_above_hull_meV_per_atom": 0, "magnetic_order": "antiferromagnetic"}, "notes_on_the_results": {"notes": ["Electrons: 0.85 mₑ in the ab plane and 530 along c, with a harmonic mean of 1.27. Their density-of-states mass, with all bands and valleys, is 2.77 mₑ. At the edge's own wavevector, the next band of its spin lies 3.53 eV higher. Among the states within 0.1 eV of the edge, that vertical distance falls to about 3.33 eV.", "Holes: 0.38 mₑ in the ab plane and 1300 along c, with a harmonic mean of 0.58. Their density-of-states mass, with all bands and valleys, is 2.51 mₑ. At the edge's own wavevector, the next band of its spin lies 1.13 eV lower. Among the states within 0.1 eV of the edge, that vertical distance falls to about 0.82 eV.", "The gap of these bands, 0.72 eV, is well under HSE06's, 3.05, but HSE06 can overstate the gaps of such compounds, so either may be the nearer.", "The magnetic cell is twice as large as the crystal's primitive cell. That folds the bands, so the next band can be the same one, brought from another wavevector.", "The remaining notes are on the crystal's structure and ground state.", "Without a U, the gap in r²SCAN of a compound with moments on an open d shell can be several times too narrow."]}, "run_times": {"this_property": ["r²SCAN single point with band energies, 7 runs (14 atoms, 200 k-points, spin-polarised): from 11 s (bands at 2 k-points) to 26 s (bands at 320 k-points) on 16 vCPUs (AMD EPYC), summing to 2.6 min.", "BoltzTraP2, band interpolation and Boltzmann transport (14 atoms, 4 bands, 731 irreducible k-points): 20 s on 4 vCPUs (AMD EPYC).", "Together these used 42 vCPU-minutes."]}}